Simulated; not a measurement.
{"formula": "Cr5Te6Se2", "space_group": "C2/m", "property": "magnetic ground state among collinear orders", "method": {"name": "r²SCAN", "program": "dft", "known_error": "On metals of V to Ni other than oxides and halides in our tests, it told rightly whether a magnet has a net moment or is an antiferromagnet in 82 of 96, made strong magnets' net moments 14% too large on average, and gave moments to 13 of 22 that have no magnetic order. Its competing phases and elements may have used any of our builds. Put on one zero, their energies agreed within 0.13 meV per atom in nine of ten, but about one magnetic run in fifty ended in another state."}, "notes": ["The moments are spins alone, and a site's is that within a sphere whose radius is about 0.4 of its atom's shortest bond.", "A label such as Cr1 counts that element's sites, in the structure's order.", "The values with spin–orbit coupling rest on a further run, with no atom moved and the spins started along c. All the others leave it out.", "The polarisation is averaged over about 0.1 eV.", "Moments that are too large can reverse the polarisation's sign, as they do in iron.", "In our tests r²SCAN made most magnetic metals' net moments too large, a few by over half. A weak moment can be several times too large, and even a large one may not be real.", "Without a U, r²SCAN can turn an insulating sulfide or selenide with moments into a metal, as r²SCAN did GaV₄S₈ in our tests, though most such metals had no gap in HSE06 either.", "r²SCAN's large moments on Cr made several metals' volumes over 5% too large in our tests."], "caution": "Some of these results are doubtful; see the notes after them.", "structure": {"cell": {"a": 12.257, "b": 7.833, "c": 8.663, "beta": 129.99}, "sites": [["Cr", "2a", 0, 0, 0], ["Cr", "4h", 0, 0.2482, 0.5], ["Cr", "4i", 0.2589, 0, 0.0009], ["Te", "4i", 0.4655, 0, 0.6776], ["Te", "8j", 0.2117, 0.2468, 0.1823], ["Se", "4i", 0.0077, 0, 0.3066]], "relaxed_in": "r²SCAN", "starting_structure": "a calculated one from the Open Quantum Materials Database"}, "values": {"magnetic_order": "ferromagnetic", "kind_of_order_is_decided_in_this_method": true, "net_moment_μB_per_formula_unit": 14.61, "magnetisation_T": 0.53, "site_moments_μB": {"Cr1": 3.19, "Cr2": 3.1, "Cr3": 3.04, "Te1": -0.21, "Te2": -0.21, "Se": -0.15}, "spin_polarisation_at_fermi_level_percent": 46, "with_spin_orbit": {"sizes_of_spin_moments_μB": {"Cr": {"from": 3.04, "to": 3.2}, "Te": 0.2, "Se": 0.15}, "net_spin_moment_μB_per_formula_unit": 14.73}, "without_it_on_the_same_k_points": {"sizes_of_spin_moments_μB": {"Cr": {"from": 3.04, "to": 3.18}, "Te": 0.21, "Se": 0.15}, "net_spin_moment_μB_per_formula_unit": 14.54}, "list_of_orders": [{"order": "parallel spins", "energy_meV_per_magnetic_atom": 0}, {"order": "spins opposed in half of the Cr1–Cr3 pairs at 3.17 Å, none of the Cr2–Cr3 pairs at 3.87 Å, half of the Cr1–Cr2 pairs at 4.75 Å and half at 5.11 Å", "energy_meV_per_magnetic_atom": 15.6}, {"order": "spins opposed in all of the Cr1–Cr3 pairs at 3.17 Å, 1/4 of the Cr2–Cr3 pairs at 3.87 Å, half of the Cr1–Cr2 pairs at 4.75 Å and all at 5.11 Å", "energy_meV_per_magnetic_atom": 28}]}, "ground_state": {"method": "r²SCAN", "program": "dft", "energy_above_hull_meV_per_atom": 25}, "notes_on_the_results": {"notes": ["By their coarse meshes of k-points, the list's energies can be several meV off.", "Another structure of this formula, one from OQMD in space group C2/m too but with its atoms arranged differently, lies 15 meV per atom below the crystal.", "This is the lowest state found from 22 collinear starts. The list's distances and energies, per Cr, are from rougher runs with fewer k-points, on the structure relaxed from parallel spins. With the two compared states relaxed and with the full k-points, the best other state lies 13.3 meV per Cr higher. The list leaves out further states, from +28 up."]}}